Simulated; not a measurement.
{"formula": "KGe2N3", "space_group": "Cmc2_1", "property": "orbital make-up of the electronic states", "method": {"name": "r²SCAN, with Löwdin's projections of the states", "program": "our DFT code", "known_error": "In our tests on 61 crystals, our DFT code and VASP agreed within 0.05 eV on a centre and 1 point on a share nine times in ten, but another choice of orbitals often changes a share by 10 to 60% of itself, and typically moves a centre by 0.1 eV, or by 0.3 for an early metal's d and 0.7 for a metal's p."}, "notes": ["Our DFT code projects the states on free atoms' orbitals, made orthogonal by Löwdin's method, and our own script averages over energy, so counts and shares are approximate.", "A shell's centre is the mean energy of the middle 80% of its filled states, over all its element's atoms, and its marks are the means around their 10% and 90% points. Its count includes its share of the bonds, so a formally empty shell has one too.", "What a shell has below the lowest energy that is counted, as in the 2s bands of N, O and F, is left out, so its count can be short.", "Energies are from the valence-band top, and states are counted down to −12 eV, or −17 for K 3p and Ge 4s. A shell may have gaps between its marks, so its centre is a mean and needn't be a level. Weight in a distant band can pull a mark far out, and the centre too.", "The shares of the highest filled and the lowest empty state are means over any states that are degenerate with them. Those within 0.3 eV can differ, since a flatter band nearby can outweigh that state.", "The remaining notes are on the crystal's structure and ground state.", "One of its competing phases is an azide, and r²SCAN makes azides too stable beside N₂. So an azide can seem stable though the real one would release energy by giving off N₂.", "The gap in r²SCAN is typically 20 to 30% too narrow, by our tests."], "caution": "Some of these results are doubtful; see the notes after them.", "values": {"filled_shells": {"K 3p": {"electrons_per_atom": 6.0, "centre_eV": -12.59, "lower_mark_eV": -13.0, "upper_mark_eV": -12.3}, "Ge 4s": {"electrons_per_atom": 0.8, "centre_eV": -10.36, "lower_mark_eV": -16.3, "upper_mark_eV": -5.8}, "Ge 4p": {"electrons_per_atom": 1.3, "centre_eV": -4.63, "lower_mark_eV": -7.3, "upper_mark_eV": -2.1}, "N 2p": {"electrons_per_atom": 4.4, "centre_eV": -2.92, "lower_mark_eV": -7.3, "upper_mark_eV": -0.5}}, "shares_within_0.3_eV_of_the_valence_band_top_percent": {"N 2p": 93, "Ge 4p": 2, "the rest": 4}, "shares_within_0.3_eV_of_the_conduction_band_bottom_percent": {"Ge 4s": 35, "N 2p": 9, "Ge 4p": 2, "the rest": 54}, "shares_of_the_highest_filled_state_percent": {"N 2p": 95, "Ge 4s": 1, "Ge 4p": 1, "the rest": 3}, "shares_of_the_lowest_empty_state_percent": {"Ge 4s": 36, "N 2p": 5, "Ge 4p": 1, "the rest": 58}}, "structure": {"cell": {"a": 9.997, "b": 5.954, "c": 5.262}, "sites": [["K", "4a", 0, 0.1541, 0], ["Ge", "8b", 0.1735, 0.3565, 0.48], ["N", "4a", 0, 0.2991, 0.5128], ["N", "8b", 0.2359, 0.3821, 0.144]], "relaxed_in": "r²SCAN", "starting_structure": "a calculated one from the Materials Project"}, "ground_state": {"method": "r²SCAN", "program": "our DFT code", "energy_above_hull_meV_per_atom": 0, "magnetic_order": "none"}, "notes_on_the_results": {"notes": ["The highest energy at which K 3p holds most of the states is −12.18 eV, and the next band begins 2.15 eV above that.", "The rest of the states lies in shells that aren't named, such as most elements' outer s, or in no orbital, as between the atoms. At the conduction-band bottom it is so large that the named shells are a poor description. Most metals' empty p shells aren't projected on, so their neighbours' counts and shares take in part of that weight."]}, "run_times": {"this_property": ["Our DFT code, r²SCAN single point with density of states (12 atoms, 5×5×5 k-mesh, 11×11×11 k-mesh for the density of states): 28 s on 16 vCPUs (Intel Xeon)."]}}